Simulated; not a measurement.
{"material": "amorphous SiO₂/largely crystalline HfO₂ with an oxide layer of 75% Na and 25% Ga", "family": "dipole layers between amorphous silica and largely crystalline hafnia", "design": {"dopant": "Ga", "codopant": "Na", "share": 75}, "added_cations_1e14_per_cm2": {"Ga": 1.81, "Na": 5.44}, "method": "Learned potentials made this structure. NEP89 quenched the two films, and PET-MAD relaxed them, and then, with every mass set to 25 u, melted the middle of the stack at 5000 K, held it at 3200 K for 4.5 ps, cooled it to 1400 K in 9 ps and then to 100 K, and relaxed it. r²SCAN at 500 eV (PAW, Γ point, dipole correction) then relaxed it for up to 12 steps, towards 0.12 eV/Å. Atoms tagged 0 stayed where the potentials put them, and those tagged 2 moved as one body. The undoped stacks' and crystalline oxides' values were calculated beforehand in the DFT code, with the same PAW files. A threshold shift is the vacuum step of a blank, which is the same stack with a layer of HfO₂, less this stack's.", "check_against_measurements": "This method missed its check: for six elements, differences between mean shifts were 0.32 V off, where 0.25 was allowed and predicting no change gives 0.44. That supports a large change's direction, and not its size. The other quantities are unchecked. No measured shift was compared for Ga. No measured shift was compared for Na.", "limits": "There is no silicon channel, gate metal or fixed charge, and the layer was put at the interface by hand. The potentials have no explicit long-range electrostatics. PET-MAD's energies favour large dipoles more than r²SCAN's do, so it probably exaggerates differences between layers. The slab's free faces can set its gap. The melt's height is fixed by an assumed volume for each oxide, which the added thickness mostly repeats.", "note": "This is one small glass. Its step scatters from glass to glass by 0.6 to 1.2 V, depending on the layer, so only the mean of many is a prediction. A state's shares are as the DFT code divides it among the atoms, and another division would give other shares.", "zero_of_the_shifts": "The blank only adds HfO₂ to HfO₂, which should shift nothing, yet its vacuum step lies 0.26 ± 0.05 V from that of the stack with no layer, for an unknown cause. So the zero of these shifts is unsure by about that much, and those from the blank were mostly more negative than the measured ones.", "threshold_shift_of_all_cells_V": {"mean": -1.174, "standard_error": 0.081, "cells": 125, "mean_from_the_stack_with_no_layer": -0.91}, "r2SCAN": {"vacuum_step_hafnia_less_silica_eV": -0.402, "slab_gap_eV": 4.023, "highest_filled_state_shares": {"O": 0.94, "Si": 0.0, "Hf": 0.04, "Na": 0.0, "Ga": 0.02}, "lowest_empty_state_shares": {"O": 0.62, "Si": 0.15, "Hf": 0.08, "Na": 0.1, "Ga": 0.05}, "threshold_shift_V": -0.605, "largest_force_left_eV_per_angstrom": 0.096, "dopants": {"Ga": {"effective_coordination_number": 3.79, "oxygen_bond_angstrom": 1.864, "share_of_its_oxygens_on_Si": 0.25, "share_of_its_oxygens_on_Hf": 0.75}, "Na": {"effective_coordination_number": 3.68, "oxygen_bond_angstrom": 2.377, "share_of_its_oxygens_on_Si": 0.65, "share_of_its_oxygens_on_Hf": 0.47}}, "Si_O_Si_bridges": 43, "oxygens_on_one_Si": 9, "O_O_bonds": 0}, "structure_from_the_learned_potentials": {"cell_angstrom": [10.5, 10.5, 28.0], "elements": "O Si O Si O O O O O O Si O Si O O O O Si O Si O O O Si O O Si O O O O Si Si Si O O Si O Si O O O O O O O Si Si Si O Si O Si Si O Si O O O O Si O Si Si O O O O O O Si O O Hf O O Hf Hf Hf Hf O Hf O O Hf O Hf Hf Hf Hf O Hf O O O Hf O O Hf Hf O O O O O O O O O O O Hf Hf O O O O O Hf O Hf Hf O Hf Hf O O O Hf O O O O O O O Hf O O O O O O O Na Ga Na Na O Na O O Na O Ga Na O O", "tags": "01110011101001001010010001100110000011100011000111010000011110111111101121121222211212222111122112211222212212121121222121121112222112111112121111111111111111", "positions_angstrom": [[3.092, 1.121, 7.496], [0.733, 9.303, 10.248], [5.419, 5.876, 9.599], [6.628, 8.975, 11.059], [2.183, 6.984, 5.704], [3.866, 6.94, 7.745], [1.827, 2.153, 9.56], [10.045, 8.428, 9.495], [4.053, 3.251, 10.524], [9.058, 6.115, 8.414], [4.642, 0.645, 12.265], [5.565, 9.463, 7.337], [1.804, 0.98, 8.461], [0.158, 6.015, 10.471], [3.583, 2.873, 5.682], [0.832, 9.074, 6.343], [8.54, 1.182, 10.149], [8.568, 6.41, 6.903], [1.747, 10.056, 9.259], [7.041, 9.083, 7.899], [3.903, 4.361, 7.979], [1.651, 8.158, 10.967], [1.005, 6.893, 8.016], [4.42, 4.039, 6.464], [9.868, 6.897, 6.014], [6.494, 5.03, 15.366], [5.526, 3.246, 11.155], [9.535, 0.22, 5.335], [8.294, 2.97, 7.964], [3.29, 0.958, 11.439], [5.447, 10.009, 11.428], [8.001, 0.454, 5.868], [0.483, 0.132, 6.07], [3.167, 1.306, 5.89], [6.786, 10.088, 5.13], [8.024, 4.979, 6.281], [1.78, 6.522, 11.124], [7.949, 5.859, 10.796], [9.286, 5.008, 11.223], [7.524, 7.674, 7.145], [7.779, 2.079, 5.689], [0.487, 0.898, 7.516], [6.926, 8.872, 9.476], [9.58, 4.851, 12.733], [7.997, 10.326, 7.397], [5.934, 3.531, 6.671], [3.774, 6.914, 6.101], [8.213, 2.676, 9.58], [2.665, 2.419, 10.946], [4.332, 0.074, 13.736], [7.532, 3.424, 6.613], [5.843, 4.707, 11.872], [3.947, 5.738, 8.852], [5.308, 9.598, 5.74], [4.627, 8.132, 5.389], [0.841, 7.464, 6.492], [4.285, 0.281, 5.323], [6.681, 3.009, 10.053], [1.838, 5.236, 15.42], [10.473, 10.285, 11.27], [8.95, 0.387, 11.555], [4.343, 5.45, 5.636], [10.286, 6.89, 9.074], [6.336, 5.992, 10.943], [9.274, 3.676, 10.304], [1.947, 6.225, 12.63], [1.866, 3.141, 12.069], [2.796, 5.921, 9.999], [7.99, 9.52, 11.748], [1.712, 0.873, 5.258], [2.675, 6.626, 15.521], [8.843, 1.194, 12.902], [3.796, 3.136, 20.864], [6.751, 8.424, 17.458], [10.474, 8.454, 18.956], [8.997, 8.382, 22.818], [1.422, 8.489, 17.443], [10.294, 3.131, 22.446], [2.382, 8.384, 21.345], [5.046, 3.132, 22.448], [6.517, 10.132, 21.056], [6.675, 1.252, 17.41], [6.711, 8.219, 15.352], [9.046, 6.63, 20.86], [9.362, 10.176, 18.703], [8.997, 1.384, 22.818], [10.294, 6.631, 22.446], [10.295, 10.13, 22.447], [7.631, 1.381, 21.343], [1.376, 4.78, 17.482], [5.24, 8.339, 19.033], [3.948, 3.127, 18.837], [5.508, 1.804, 15.791], [9.046, 10.13, 20.861], [3.748, 8.384, 22.822], [6.866, 5.008, 17.376], [2.646, 1.35, 19.17], [3.747, 4.888, 22.822], [2.381, 4.884, 21.347], [4.164, 6.628, 18.769], [5.55, 6.714, 17.192], [0.938, 4.882, 22.868], [3.747, 1.385, 22.821], [8.997, 4.883, 22.819], [1.269, 6.633, 21.057], [4.021, 6.674, 14.616], [9.048, 3.132, 20.86], [6.19, 8.381, 22.866], [10.425, 1.414, 18.903], [6.519, 3.131, 21.058], [0.299, 10.162, 17.112], [5.045, 10.131, 22.447], [1.486, 1.399, 17.337], [8.032, 10.204, 17.106], [6.19, 1.381, 22.869], [7.956, 8.438, 19.165], [1.268, 3.132, 21.059], [1.268, 10.134, 21.058], [7.632, 4.881, 21.343], [7.889, 1.356, 19.182], [2.381, 1.383, 21.347], [9.434, 6.648, 18.772], [0.396, 6.635, 17.306], [7.631, 8.382, 21.343], [4.105, 10.084, 18.75], [2.672, 4.953, 19.206], [5.182, 1.523, 18.748], [3.796, 10.133, 20.863], [5.045, 6.631, 22.446], [6.518, 6.631, 21.056], [3.797, 6.634, 20.862], [7.929, 4.865, 19.201], [7.729, 3.097, 17.202], [0.939, 8.382, 22.87], [8.107, 6.626, 17.272], [0.198, 3.129, 17.076], [9.27, 3.096, 18.694], [5.211, 4.691, 18.575], [10.425, 4.804, 18.964], [0.939, 1.381, 22.87], [2.236, 1.436, 15.423], [6.19, 4.88, 22.868], [5.513, 10.033, 17.248], [2.69, 8.347, 19.146], [0.12, 6.183, 14.185], [5.76, 6.696, 15.211], [6.8, 3.107, 14.25], [0.025, 2.703, 13.19], [1.787, 7.972, 15.353], [2.874, 8.562, 13.367], [2.86, 10.104, 17.204], [2.763, 3.196, 17.3], [2.89, 4.425, 13.546], [6.146, 7.489, 11.58], [3.948, 0.993, 15.311], [7.916, 9.834, 14.332], [5.534, 2.069, 12.318], [2.955, 6.651, 17.158]]}, "structure_after_r2SCAN": {"cell_angstrom": [10.5, 10.5, 28.0], "elements": "O Si O Si O O O O O O Si O Si O O O O Si O Si O O O Si O O Si O O O O Si Si Si O O Si O Si O O O O O O O Si Si Si O Si O Si Si O Si O O O O Si O Si Si O O O O O O Si O O Hf O O Hf Hf Hf Hf O Hf O O Hf O Hf Hf Hf Hf O Hf O O O Hf O O Hf Hf O O O O O O O O O O O Hf Hf O O O O O Hf O Hf Hf O Hf Hf O O O Hf O O O O O O O Hf O O O O O O O Na Ga Na Na O Na O O Na O Ga Na O O", "tags": "01110011101001001010010001100110000011100011000111010000011110111111101121121222211212222111122112211222212212121121222121121112222112111112121111111111111111", "positions_angstrom": [[3.092, 1.121, 7.496], [0.732, 9.302, 10.222], [5.422, 5.918, 9.591], [6.672, 9.012, 11.035], [2.183, 6.984, 5.704], [3.866, 6.94, 7.745], [1.832, 2.169, 9.528], [10.04, 8.432, 9.473], [4.07, 3.289, 10.475], [9.058, 6.115, 8.414], [4.711, 0.665, 12.151], [5.565, 9.463, 7.337], [1.804, 0.98, 8.461], [0.162, 6.026, 10.472], [3.583, 2.873, 5.682], [0.832, 9.074, 6.343], [8.546, 1.219, 10.116], [8.568, 6.41, 6.903], [1.759, 10.051, 9.242], [7.041, 9.083, 7.899], [3.903, 4.361, 7.979], [1.648, 8.15, 10.928], [1.005, 6.893, 8.016], [4.42, 4.039, 6.464], [9.868, 6.897, 6.014], [6.826, 5.098, 14.946], [5.543, 3.287, 11.102], [9.535, 0.22, 5.335], [8.294, 2.97, 7.964], [3.321, 1.001, 11.392], [5.457, 10.048, 11.228], [8.001, 0.454, 5.868], [0.483, 0.132, 6.07], [3.167, 1.306, 5.89], [6.786, 10.088, 5.13], [8.024, 4.979, 6.281], [1.784, 6.512, 11.094], [7.968, 5.858, 10.817], [9.311, 5.004, 11.24], [7.524, 7.674, 7.145], [7.779, 2.079, 5.689], [0.487, 0.898, 7.516], [7.004, 8.842, 9.465], [9.618, 4.834, 12.745], [7.997, 10.326, 7.397], [5.934, 3.531, 6.671], [3.774, 6.914, 6.101], [8.232, 2.717, 9.574], [2.682, 2.454, 10.903], [4.488, 0.008, 13.588], [7.532, 3.424, 6.613], [5.832, 4.738, 11.843], [3.947, 5.738, 8.852], [5.308, 9.598, 5.74], [4.627, 8.132, 5.389], [0.841, 7.464, 6.492], [4.285, 0.281, 5.323], [6.706, 3.09, 10.006], [2.178, 5.302, 15.107], [10.486, 10.304, 11.232], [8.99, 0.459, 11.519], [4.343, 5.45, 5.636], [10.283, 6.89, 9.074], [6.354, 6.024, 10.935], [9.305, 3.708, 10.276], [2.03, 6.23, 12.584], [1.874, 3.214, 11.986], [2.779, 5.907, 9.961], [8.002, 9.615, 11.738], [1.712, 0.873, 5.258], [2.998, 6.702, 15.117], [8.939, 1.304, 12.848], [4.182, 3.228, 20.437], [7.121, 8.482, 17.042], [10.846, 8.537, 18.542], [9.383, 8.475, 22.392], [1.785, 8.558, 17.038], [10.68, 3.223, 22.02], [2.768, 8.476, 20.919], [5.432, 3.224, 22.022], [6.903, 10.224, 20.63], [7.018, 1.335, 17.001], [7.058, 8.273, 14.954], [9.432, 6.723, 20.434], [9.734, 10.265, 18.278], [9.382, 1.477, 22.392], [10.679, 6.723, 22.02], [10.681, 10.223, 22.021], [8.017, 1.474, 20.916], [1.747, 4.872, 17.121], [5.614, 8.401, 18.624], [4.334, 3.192, 18.42], [5.706, 1.861, 15.52], [9.432, 10.223, 20.435], [4.134, 8.477, 22.395], [7.224, 5.08, 16.928], [3.02, 1.413, 18.744], [4.133, 4.98, 22.396], [2.767, 4.977, 20.92], [4.548, 6.696, 18.342], [5.911, 6.785, 16.77], [1.324, 4.974, 22.442], [4.133, 1.477, 22.394], [9.383, 4.976, 22.393], [1.654, 6.726, 20.631], [4.341, 6.733, 14.215], [9.433, 3.224, 20.434], [6.576, 8.473, 22.44], [10.776, 1.524, 18.479], [6.905, 3.223, 20.631], [0.709, 10.248, 16.731], [5.431, 10.223, 22.021], [1.798, 1.547, 16.933], [8.416, 10.288, 16.664], [6.575, 1.474, 22.443], [8.338, 8.516, 18.734], [1.654, 3.224, 20.633], [1.654, 10.226, 20.632], [8.018, 4.974, 20.916], [8.262, 1.444, 18.754], [2.766, 1.475, 20.92], [9.786, 6.736, 18.354], [0.75, 6.731, 16.899], [8.017, 8.474, 20.917], [4.497, 10.173, 18.343], [3.062, 5.051, 18.791], [5.566, 1.594, 18.391], [4.182, 10.225, 20.436], [5.43, 6.723, 22.02], [6.903, 6.724, 20.63], [4.183, 6.727, 20.436], [8.29, 4.953, 18.763], [8.077, 3.173, 16.752], [1.325, 8.474, 22.444], [8.482, 6.688, 16.828], [0.521, 3.256, 16.657], [9.608, 3.197, 18.272], [5.576, 4.759, 18.133], [10.789, 4.898, 18.576], [1.325, 1.473, 22.444], [2.422, 1.596, 15.015], [6.575, 4.973, 22.442], [5.922, 10.101, 16.887], [3.07, 8.511, 18.69], [0.243, 6.19, 14.17], [6.093, 6.762, 14.778], [7.213, 3.092, 13.956], [0.304, 2.676, 13.419], [2.106, 8.05, 14.972], [3.093, 8.638, 13.018], [3.351, 10.298, 16.659], [3.105, 3.281, 16.917], [3.167, 4.398, 13.324], [6.195, 7.529, 11.575], [4.122, 0.93, 15.164], [8.269, 9.972, 14.227], [5.598, 2.078, 12.214], [3.318, 6.782, 16.754]]}, "run_times": ["melt and quench of 2 cells with the learned potential PET-MAD, 64 runs (158 atoms): 2,685 to 6,241 s each on 4 vCPUs (AMD EPYC, Intel Xeon).", "r²SCAN relaxation, 125 runs (158 atoms): 138 to 780 s each on 16 vCPUs (AMD EPYC, Intel Xeon).", "HSE06 single point, 4 runs (158 atoms): 514 to 1,085 s each on 16 vCPUs (AMD EPYC, Intel Xeon)."]}